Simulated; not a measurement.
{"formula": "Sb2Se2S", "space_group": "R3m", "property": "infrared spectrum", "method": {"name": "r²SCAN+rVV10, from the harmonic vibrations at Γ and the Born charges, with the response to a field in r²SCAN", "program": "dft", "known_error": "In our tests of r²SCAN on 200 measured infrared and Raman lines of 41 crystals, half of the frequencies were within 1.6% and nine in ten within 7%, soft ones worst, but no intensity was compared with a measurement."}, "notes": ["By symmetry, the optical modes are 4A1 + 4E, seen in both Raman and infrared spectra.", "Only a few kinds of bond are examined in naming a mode's motion, so it may also stretch others.", "The lines are at their harmonic, transverse frequencies. Stability away from Γ wasn't calculated. Intensities are areas, averaged over directions and for a mole of the formula as it's written. A relative one has the largest as 100. Brackets give the direction of the field that is absorbed. Only the main shares of the kinetic energy are given.", "The values leave out spin–orbit coupling.", "The remaining notes are on the crystal's structure and ground state.", "Without spin–orbit coupling, a narrow gap in r²SCAN+rVV10 of a compound of Sb, Te, Hg or Tl can be too wide as well as too narrow.", "With spin–orbit coupling a gap in r²SCAN+rVV10 is usually too narrow, so it needn't be nearer the real one than the gap without."], "caution": "The crystal's structure or ground state is in some doubt; see the notes after the results.", "values": {"infrared_active_lines": 8, "strongest_line_cm-1": 67, "its_intensity_km_per_mol": 3372, "total_intensity_km_per_mol": 5040, "highest_polar_longitudinal_frequency_cm-1": 260, "lines": [{"frequency_cm-1": 48, "symmetry": "E (⊥ c)", "relative_intensity": 23, "raman_active": true, "kinetic_energy": "Sb 79%, Se 21%"}, {"frequency_cm-1": 67, "symmetry": "E (⊥ c)", "relative_intensity": 100, "raman_active": true, "kinetic_energy": "Sb 49%, Se 34%, S 17%", "motion": "stretches Sb–Se"}, {"frequency_cm-1": 95, "symmetry": "A1 (∥ c)", "relative_intensity": 0, "raman_active": true, "kinetic_energy": "Sb 62%, Se 27%"}, {"frequency_cm-1": 136, "symmetry": "E (⊥ c)", "relative_intensity": 1, "raman_active": true, "kinetic_energy": "Se 89%", "motion": "stretches Sb–Se"}, {"frequency_cm-1": 158, "symmetry": "A1 (∥ c)", "relative_intensity": 3, "raman_active": true, "kinetic_energy": "Se 83%", "motion": "stretches Sb–Se"}, {"frequency_cm-1": 176, "symmetry": "E (⊥ c)", "relative_intensity": 18, "raman_active": true, "kinetic_energy": "S 75%, Se 19%", "motion": "stretches Sb–S"}, {"frequency_cm-1": 205, "symmetry": "A1 (∥ c)", "relative_intensity": 2, "raman_active": true, "kinetic_energy": "Se 50%, Sb 44%", "motion": "stretches Sb–Se"}, {"frequency_cm-1": 256, "symmetry": "A1 (∥ c)", "relative_intensity": 1, "raman_active": true, "kinetic_energy": "S 73%, Sb 24%", "motion": "stretches Sb–S"}]}, "structure": {"cell": {"a": 3.983, "c": 28.615}, "sites": [["Sb", "3a", 0, 0, 0], ["Sb", "3a", 0, 0, 0.2004], ["Se", "3a", 0, 0, 0.388], ["Se", "3a", 0, 0, 0.5997], ["S", "3a", 0, 0, 0.8189]], "relaxed_in": "r²SCAN+rVV10", "starting_structure": "a calculated one from the Alexandria database"}, "ground_state": {"method": "r²SCAN+rVV10", "program": "dft", "energy_above_hull_meV_per_atom": 47, "magnetic_order": "none"}, "notes_on_the_results": {"notes": ["The Born charges, as means over directions and each element's atoms, are 5.72 for Sb, −3.61 for Se and −4.23 for S. A line's dipole needn't follow from the mean Born charges, since their principal values run from 2.21 to 7.93 for Sb, from −4.70 to −0.53 for Se and from −5.72 to −1.24 for S.", "The remaining notes are on the crystal's structure and ground state.", "Another structure of this formula, one from OQMD in space group R-3m, lies 23 meV per atom below the crystal."]}, "run_times": {"this_property": ["r²SCAN+rVV10 finite-difference Γ-point phonons with their ground state, 2 runs (5 atoms): 59 s (392 k-points) and 1.7 min (1,350 k-points) on 16 vCPUs (AMD EPYC).", "r²SCAN DFPT permittivity and Born charges with their ground state (5 atoms, 392 k-points, 2,646-point k-mesh for the density and further k-points of its own for the field's response): 70 s on 16 vCPUs (AMD EPYC).", "Together these used 61 vCPU-minutes."]}}